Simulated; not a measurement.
{"formula": "Y2Ni2Zn", "space_group": "C2/c", "property": "optical response and colour of a metal", "method": {"name": "r²SCAN", "program": "dft", "known_error": "In our tests on 21 metals, its reflectance near 633 nm missed the measured one by 4 percentage points in the median, but by 19 to 28 in copper, TiN and AuAl₂, and in an earlier test by 38 in VN."}, "notes": ["The spectrum is that of independent particles, without local fields or spin–orbit coupling. The free electrons' damping isn't calculated, but taken as 0.1 eV. The transitions between bands are smeared by 0.1 eV, and their lifetimes, which would smooth peaks and dips, are left out.", "A reflectance is a flat surface's at normal incidence, and the colour is that of its mirror reflection in daylight. They and ε are means over polarisations. The film is free-standing and has that mean ε, and the sunlight is AM1.5G. The sphere is far smaller than the wavelength, and a value for a range is a mean over photon energy.", "The lowest plasmon is taken as the first energy at which ε₁ rises through zero with an ε₂ under 2, or under 5 if that zero is sharp. The strongest peak of energy loss can lie far higher. Over 8 eV ε₁ often grazes zero, so the plasmon can be many eV wide, and another zero could have counted. Its energy hasn't been tested against measurement."], "caution": "The crystal's structure or ground state is in some doubt; see the notes after the results.", "values": {"unscreened_plasma_energy_of_free_electrons_eV": 2.92, "least_unscreened_plasma_energy_over_polarisations_eV": 2.45, "polarisation_of_plasmon_and_onset": "in the direction in which the crystal conducts best", "lowest_plasmon_eV": 13.2, "interband_onset_eV": null, "reflectance_percent": {"450 nm": 56, "550 nm": 56, "633 nm": 58, "650 nm": 58}, "permittivity_at_633_nm": {"ε1": -4.2, "ε2": 19}, "interband_ε2": {"0.5 eV": 78, "0.75 eV": 58, "1 eV": 40, "1.25 eV": 32, "1.5 eV": 25, "2 eV": 19, "3 eV": 12, "5 eV": 4.9}, "plasmonic_quality_−ε1/ε2_at_633_nm": 0.22, "colour_CIELAB": {"L*": 80, "a*": 2, "b*": 1, "C*": 2}, "sunlight_absorbed_by_an_opaque_piece_percent": 38, "daylight_through_a_10_nm_film_percent": 25, "width_of_hyperbolic_range_eV": 0.0, "absorption_of_a_small_sphere_in_water_um2_per_um3": {"400 to 700 nm": 17, "700 to 1350 nm": 5.0}, "mean_interband_ε2_from_800_to_2500_nm": 44}, "structure": {"cell": {"a": 9.322, "b": 5.325, "c": 7.655, "beta": 104.87}, "sites": [["Y", "8f", 0.1466, 0.1528, 0.1464], ["Ni", "8f", 0.1392, 0.358, 0.5039], ["Zn", "4e", 0, 0.6464, 0.25]], "relaxed_in": "r²SCAN", "starting_structure": "a calculated one from the Alexandria database"}, "ground_state": {"method": "r²SCAN", "program": "dft", "energy_above_hull_meV_per_atom": 8, "magnetic_order": "none"}, "notes_on_the_results": {"notes": ["The free electrons' plasma energy is 2.92 eV (3.3 at 3° from c, 2.9 along b and 2.5 nearly perpendicular to the bc plane). The plasmon is given for light polarised in the direction in which the crystal conducts best. That polarisation's ε₁ first rises through zero at 5.96 eV, but with an ε₂ of 4.8 that is too damped to count as a plasmon. With such a loss a zero counts only if its width is under a fifth of its energy, and this one's width is 5.95 eV. The lowest zero that is sharp, or has little loss, is the plasmon at 13.20 eV.", "For light polarised in the direction in which the crystal conducts best, the ε₂ of the transitions between bands is already over 1 at 0.3 eV, the lowest energy that is looked at, so no onset is given. A clear window, in which it stays under 1 just above the plasmon, is looked for only where the plasmon lies under 5 eV.", "At 633 nm, depending on the polarisation, the reflectance runs from 55 to 61%, a contrast of 6 points.", "The absorption of a small sphere of it in water has no strong, clear peak between 0.5 and 5 eV, but rises to 91 μm² per μm³ by 5 eV. The sphere's plasmon needs ε₁ near −3.5 and a small ε₂.", "From 5.51 eV to 6.13 eV, ε₁ is negative for one polarisation and positive for another, and that is the widest of several such stretches. But to count as hyperbolic it has to be larger in size than ε₂ in both, and no such range is 0.05 eV wide. Within that stretch it comes nearest at 6.00 eV, where ε is −1.8 + 5.0i along b and 0.44 + 4.8i at 25° from c.", "The remaining notes are on the crystal's structure and ground state.", "The crystal lies 8 meV per atom above another structure of this formula, one built by analogy with a form of Tb₂Ni₂Zn, in space group Immm."]}, "run_times": {"this_property": ["r²SCAN single point with independent-particle optics (10 atoms, 320 k-points, 160-point k-mesh for the optics, 165 bands, k·p interpolation between the k-points): 2.5 min on 4 vCPUs (Intel Xeon)."]}}